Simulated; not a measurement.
{"formula": "K3NpS4", "space_group": "P2/c", "property": "band gap", "method": {"name": "HSE06, without phonons or spin–orbit coupling", "program": "dft", "known_error": "We have no test on such magnets, and in our tests on four magnetic dioxides of actinides HSE06 missed the measured gap by 0.3 eV on average."}, "notes": ["Whether the gap is direct is judged in the zone of the magnetic cell, which is twice as large as the crystal's primitive cell and folds its bands.", "Spin–orbit coupling, which is left out, splits a partly filled f shell, and may change this gap markedly.", "The remaining notes are on the crystal's structure and ground state.", "A partly filled 5f shell has several states in r²SCAN, and a calculation can end in one that is up to 0.1 eV per atom above the lowest, with another gap and another ranking of the magnetic orders.", "The ground state's moments on neptunium are the spins alone, without the orbital moments that spin–orbit coupling brings. The real moments on neptunium, and their order, may be quite different, or they may vanish.", "r²SCAN puts the filled 5f levels of neptunium too high and the empty ones too low, so the real gap may be much wider than r²SCAN's.", "r²SCAN+rVV10 can choose the wrong magnetic order, or give one to a crystal that really has none."], "caution": "The crystal's structure or ground state is in some doubt; see the notes after the results.", "values": {"band_gap_eV": 1.14, "gap_type": "indirect", "least_direct_gap_eV": 1.2, "band_gap_with_spin_orbit_eV": null}, "structure": {"cell": {"a": 7.688, "b": 8.676, "c": 7.122, "beta": 109.63}, "sites": [["K", "2e", 0, 0.1151, 0.25], ["K", "2e", 0, 0.6136, 0.25], ["K", "2f", 0.5, 0.3857, 0.25], ["Np", "2f", 0.5, 0.8795, 0.25], ["S", "4g", 0.2799, 0.3258, 0.5431], ["S", "4g", 0.3076, 0.1009, 1]], "relaxed_in": "r²SCAN+rVV10", "starting_structure": "a calculated one from the Alexandria database"}, "ground_state": {"method": "r²SCAN+rVV10", "program": "dft", "energy_above_hull_meV_per_atom": 44, "band_gap_eV": 0.66, "band_gap_with_spin_orbit_eV": 0.6, "magnetic_order": "antiferromagnetic", "kind_of_order_is_decided_in_this_method": false}, "notes_on_the_results": {"notes": ["HSE06 with spin–orbit coupling isn't set up here for magnets. The change that the coupling makes in r²SCAN+rVV10 would leave a gap of 1.08 eV, but what it does to this partly filled shell there needn't hold in HSE06.", "The remaining notes are on the crystal's structure and ground state.", "The magnetic order is undecided, since the lowest states are too close to rank with confidence.", "The ground state's band edges weren't searched for again with spin–orbit coupling, so its gap with that may be too wide."]}, "run_times": {"this_property": ["HSE06 single point with band energies, 2 runs (32 atoms, 12 k-points, bands at 7 k-points, spin-polarised): 21 to 24 min each on 32 vCPUs (Intel Xeon).", "PBEsol+U single point, 2 runs (32 atoms, 4 k-points, spin-polarised): 31 to 90 s each on 4 vCPUs (Intel Xeon).", "PBEsol+U search for the lowest filling of the orbitals (32 atoms, 4 k-points, spin-polarised, light settings): 7.8 min on 4 vCPUs (Intel Xeon).", "Together these used 24 vCPU-hours."]}}